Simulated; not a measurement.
{"formula": "RbC6HO4Cl2·2H2O", "space_group": "P2_1/c", "property": "effective masses", "method": {"name": "r²SCAN+rVV10 without spin–orbit coupling or phonons, as the bare bands' conductivity masses, averaged over each edge's carriers at 300 K", "program": "The DFT code and BoltzTraP2 26.3.1"}, "notes": ["A carrier's mass is the harmonic mean over directions.", "The distance to the next band is the least at one k-point, among the states within 0.1 eV of the edge.", "Values are capped at 50 mₑ. A heavier mass is only rough, and the interpolation's noise can make it far too light.", "Coordinates of k are in the reciprocal axes of the conventional cell.", "The remaining notes are on the crystal's structure and ground state.", "The gap in r²SCAN+rVV10 is typically 20 to 30% too narrow, by our tests."], "caution": "Some of these results are doubtful; see the notes after them.", "structure": {"cell": {"a": 9.117, "b": 6.693, "c": 17.188, "beta": 116.3}, "sites": [["Rb", "4e", 0.174, 0.04, 0.1434], ["H", "4e", 0.0608, 0.1271, 0.4418], ["H", "4e", 0.091, 0.6439, 0.0407], ["H", "4e", 0.2275, 0.5119, 0.1757], ["H", "4e", 0.3704, 0.0553, 0.7693], ["H", "4e", 0.5474, 0.5905, 0.8243], ["C", "4e", 0.2906, 0.6851, 0.4738], ["C", "4e", 0.2933, 0.7434, 0.8962], ["C", "4e", 0.4053, 0.2416, 0.9492], ["C", "4e", 0.4045, 0.1848, 0.5257], ["C", "4e", 0.4344, 0.6824, 0.8935], ["C", "4e", 0.4547, 0.6701, 0.5561], ["O", "4e", 0.0586, 0.6281, 0.0868], ["O", "4e", 0.1649, 0.6336, 0.4787], ["O", "4e", 0.2817, 0.1218, 0.5321], ["O", "4e", 0.3233, 0.0729, 0.7065], ["O", "4e", 0.4336, 0.6182, 0.8219], ["O", "4e", 0.4528, 0.595, 0.6219], ["Cl", "4e", 0.1115, 0.7374, 0.8026], ["Cl", "4e", 0.2217, 0.2381, 0.8568]], "relaxed_in": "r²SCAN+rVV10", "starting_structure": "a measured one from the Crystallography Open Database"}, "values": {"electron_mass_mₑ": 3.2, "electron_masses_by_direction_mₑ": {"along b": 1.1, "at 6° from [10−1]": "over 50", "at 27° from the normal to the bc plane": "over 50"}, "electron_density_of_states_mass_mₑ": 6.9, "effective_density_of_conduction_states_at_300_K_per_cm3": 4.6e+20, "conduction_bottom_at": "Γ", "distance_to_the_next_conduction_band_eV": 0.0, "hole_mass_mₑ": 9.6, "hole_masses_by_direction_mₑ": {"along b": 5.4, "at 28° from [101]": 8.3, "at 9° from [10−1]": "over 50"}, "hole_density_of_states_mass_mₑ": 9.8, "effective_density_of_valence_states_at_300_K_per_cm3": 7.8e+20, "valence_top_at": "near k = (0.24, 0, 0.09)", "distance_to_the_next_valence_band_eV": 0.0}, "ground_state": {"method": "r²SCAN+rVV10", "program": "dft", "energy_above_hull_meV_per_atom": 229, "magnetic_order": "none"}, "notes_on_the_results": {"notes": ["The conduction band comes within 0.02 eV of its bottom at a point near k = (0.24, 0, 0.09) too.", "Electrons, whose edge lies at Γ: 1.10 mₑ along b, 78 at 6° from [10−1] and 170 at 27° from the normal to the bc plane, with a harmonic mean of 3.23. Their band comes within 0.02 eV of that edge at a point near k = (0.24, 0, 0.09), where the gap counts as direct. Their density-of-states mass, with all bands and valleys, is 6.93 mₑ. At the edge's own wavevector, the next band lies 0.01 eV higher. Among the states within 0.1 eV of the edge, that vertical distance falls to zero.", "Holes, whose edge lies at a point near k = (0.24, 0, 0.09): 5.38 mₑ along b, 8.27 at 28° from [101] and 200 at 9° from [10−1], with a harmonic mean of 9.63. Their density-of-states mass, with all bands and valleys, is 9.85 mₑ. At the edge's own wavevector, the next band lies 0.02 eV lower. Among the states within 0.1 eV of the edge, that vertical distance falls to zero.", "The remaining notes are on the crystal's structure and ground state.", "Its volume ends 6% smaller than in the measured structure from which it began."], "on_the_method": {"known_error": "We have no test on bands as narrow as its electrons' and holes', whose masses depend strongly on the functional, and whose real carriers often hop as small polarons."}}, "run_times": {"this_property": ["r²SCAN+rVV10 single point with band energies, 6 runs (80 atoms, 12 k-points): from 9 s (bands at 1 k-point) to 3.9 min (bands at 320 k-points) on 16 vCPUs, summing to 9.1 min.", "BoltzTraP2, band interpolation and Boltzmann transport (80 atoms, 8 bands, 391 irreducible k-points): 3 s on 4 vCPUs (AMD EPYC).", "Together these used 2.4 vCPU-hours."]}}